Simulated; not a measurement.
{"formula": "PdC10N2H8Br2Cl2", "space_group": "P-1", "property": "orbital make-up of the electronic states", "method": {"name": "r²SCAN+rVV10, with Löwdin's projections of the states", "program": "our DFT code", "known_error": "In our tests on 61 crystals, our DFT code and VASP agreed within 0.05 eV on a centre and 1 point on a share nine times in ten, but another choice of orbitals often changes a share by 10 to 60% of itself, and typically moves a centre by 0.1 eV, or by 0.3 for an early metal's d and 0.7 for a metal's p."}, "notes": ["Our DFT code projects the states on free atoms' orbitals, made orthogonal by Löwdin's method, and our own script averages over energy, so counts and shares are approximate.", "A shell's centre is the mean energy of the middle 80% of its filled states, over all its element's atoms, and its marks are the means around their 10% and 90% points. Its count includes its share of the bonds, so a formally empty shell has one too.", "Energies are from the valence-band top, and states are counted down to −12 eV. A shell may have gaps between its marks, so its centre is a mean and needn't be a level. Weight in a distant band can pull a mark far out, and the centre too.", "The shares of the highest filled and the lowest empty state are means over any states that are degenerate with them. Those within 0.3 eV can differ, since a flatter band nearby can outweigh that state.", "The rest of the states lies in shells that aren't named, such as most elements' outer s, or in no orbital, as between the atoms. Most metals' empty p shells aren't projected on, so their neighbours' counts and shares take in part of that weight.", "These states are calculated without spin–orbit coupling, which would split Br 4p.", "The remaining notes are on the crystal's structure and ground state.", "In a crystal of molecules, the gap in r²SCAN+rVV10 was typically 35 to 45% narrower than by G₀W₀ in our tests."], "caution": "Some of these results are doubtful; see the notes after them.", "values": {"filled_shells": {"N 2p": {"electrons_per_atom": 3.5, "centre_eV": -5.48, "lower_mark_eV": -10.5, "upper_mark_eV": -2.0}, "H 1s": {"electrons_per_atom": 0.7, "centre_eV": -6.22, "lower_mark_eV": -10.4, "upper_mark_eV": -3.8}, "Pd 4d": {"electrons_per_atom": 8.7, "centre_eV": -1.53, "lower_mark_eV": -4.5, "upper_mark_eV": -0.1}, "C 2p": {"electrons_per_atom": 2.8, "centre_eV": -5.3, "lower_mark_eV": -10.0, "upper_mark_eV": -1.5}, "Br 4p": {"electrons_per_atom": 5.0, "centre_eV": -2.48, "lower_mark_eV": -5.7, "upper_mark_eV": -1.0}, "Cl 3p": {"electrons_per_atom": 5.5, "centre_eV": -1.64, "lower_mark_eV": -3.6, "upper_mark_eV": -0.2}}, "shares_within_0.3_eV_of_the_valence_band_top_percent": {"Pd 4d": 54, "Cl 3p": 32, "C 2p": 5, "Br 4p": 2, "N 2p": 1, "the rest": 5}, "shares_within_0.3_eV_of_the_conduction_band_bottom_percent": {"Pd 4d": 41, "Cl 3p": 24, "N 2p": 14, "C 2p": 6, "H 1s": 2, "Br 4p": 1, "the rest": 11}, "shares_of_the_highest_filled_state_percent": {"Pd 4d": 50, "Cl 3p": 47, "C 2p": 1, "the rest": 2}, "shares_of_the_lowest_empty_state_percent": {"Pd 4d": 44, "Cl 3p": 26, "N 2p": 13, "C 2p": 3, "H 1s": 2, "Br 4p": 1, "the rest": 11}}, "structure": {"cell": {"a": 5.351, "b": 7, "c": 9.444, "alpha": 74.94, "beta": 86.04, "gamma": 84.49}, "sites": [["N", "2i", 0.264, 0.9043, 0.8654], ["H", "2i", 0.0772, 0.6556, 0.872], ["H", "2i", 0.2085, 0.9549, 0.3303], ["H", "2i", 0.3665, 0.5435, 0.6892], ["H", "2i", 0.4784, 0.1414, 0.8481], ["Pd", "1a", 0, 0, 0], ["C", "2i", 0.2356, 0.7388, 0.8232], ["C", "2i", 0.3636, 0.0455, 0.2889], ["C", "2i", 0.3993, 0.6759, 0.7216], ["C", "2i", 0.4004, 0.2115, 0.3365], ["C", "2i", 0.4622, 0.0087, 0.8119], ["Br", "2i", 0.1852, 0.2803, 0.4852], ["Cl", "2i", 0.0497, 0.6956, 0.1693]], "relaxed_in": "r²SCAN+rVV10", "starting_structure": "a measured one from the Crystallography Open Database"}, "ground_state": {"method": "r²SCAN+rVV10", "program": "our DFT code", "energy_above_hull_meV_per_atom": 292, "magnetic_order": "none"}, "notes_on_the_results": {"notes": ["What a shell has below the lowest energy that is counted, as in the 2s bands of N, O and F, is left out, so its count can be short. That limit may run through a band here, so the marks and centres of N 2p and H 1s may depend on it."]}, "run_times": {"this_property": ["Our DFT code, r²SCAN+rVV10 single point with density of states (25 atoms, 60 k-points, 594-point k-mesh for the density of states): 44 s on 16 vCPUs (AMD EPYC)."]}}